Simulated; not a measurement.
{"formula": "Pr3Ga3Ge2O10S3", "space_group": "P-62c", "property": "relaxed structure and ground state", "method": {"name": "r²SCAN+rVV10", "program": "our DFT code", "in_general": "The crystal is relaxed with density functional theory in our DFT code, a plane-wave PAW code, using r²SCAN+rVV10, with spin. That is r²SCAN, a meta-GGA functional, with the nonlocal rVV10 term for dispersion forces. DFT starts from a learned potential's guess (PET-MAD or PET-OMat) where that lies near the starting structure, and from the starting structure too where the guess goes far. A few collinear magnetic orders are tried wherever a moment survives, and the relaxation keeps the starting symmetry unless such an order lowers it. All this is at 0 K, for perfectly ordered crystals, without zero-point energy, spin–orbit coupling or a Hubbard U.", "caveats": ["Holding 4f in the core leaves false steps in formation energy. Beyond La's own error against measurement, our sesquioxides in plain r²SCAN are bound too weakly by 0.4 eV for each Pr, 0.25 for Nd and 0.1 for Sm, and too strongly by up to 0.1 for Tb to Er and 0.2 for Tm.", "The steps are smaller in alloys. The energy above competing phases mostly cancels these steps. A frozen 4f shell overstates the lanthanides' contraction. In our r²SCAN tests against measured cells, insulators' volumes were typically 2% too large with Pr or Nd and 1 to 2% too small with Dy to Tm, against 0.5% too large with Y, La or Lu.", "Pr's filled 4f level can really lie above the anions' bands, and narrow the gap greatly. Pr₂O₃'s measured optical gap is 3.9 eV (quoted by Boust et al., arXiv:2110.00400), while in our test HSE06 gave 5.3 with that shell frozen.", "The starting structure is from Yan et al., Dalton Transactions, 2025, doi:10.1039/d5dt01100k, with one misprinted coordinate corrected.", "Our PAW files hold the 4f electrons of Pr in the core, as those of a trivalent ion, so its 4f moments and levels are left out unless a method treats that shell by name."]}, "notes": ["Pr is calculated as trivalent, with its 4f electrons held in the core, so their moment and levels are left out. Its PAW file is pslibrary's, regenerated by Quantum ESPRESSO 7.5's atomic code with an added f projector that was set by agreement with VASP."], "structure": {"cell": {"a": 10.055, "c": 7.39}, "sites": [["Pr", "6h", 0.0311, 0.3846, 0.25], ["Ga", "6g", 0.8093, 0, 0], ["Ge", "4f", "1/3", "2/3", 0.0069], ["O", "2c", "1/3", "2/3", 0.25], ["O", "6g", 0.1771, 0, 0], ["O", "12i", 0.16, 0.5031, 0.5369], ["S", "6h", 0.0173, 0.69, 0.25]], "relaxed_in": "r²SCAN+rVV10", "starting_structure": "a measured one, from a paper's table", "before_relaxation": {"space_group": "P-62c", "cell": {"a": 10.092, "c": 7.425}, "sites": [["Pr", "6h", 0.0239, 0.3814, 0.25], ["Ga", "6g", 0.8094, 0, 0], ["Ge", "4f", "1/3", "2/3", 0.0114], ["O", "2c", "1/3", "2/3", 0.25], ["O", "6g", 0.1764, 0, 0], ["O", "12i", 0.16, 0.5033, 0.5342], ["S", "6h", 0.0163, 0.6903, 0.25]]}}, "values": {"volume_Å3_per_atom": 15.41, "density_g_per_cm3": 5.3, "formation_energy_eV_per_atom": -2.388, "band_gap_eV": 3.71, "magnetic_order_without_4f_moments": "none"}, "notes_on_the_results": {"notes": ["Relaxed Pr₃Ga₃Ge₂O₁₀S₃: space group P-62c, 42 atoms in the primitive cell, 15.41 Å³ per atom, 5.30 g/cm³", "Neighbours: Pr has 7 O at 2.35 to 2.94 Å and 2 S at 3.13 and 3.14 Å [1 more S at 3.84 Å]. Ga has 2 O at 1.85 Å (113° apart) and 2 S at 2.26 Å [GaO₂S₂ tetrahedron, angles 105 to 113°]. Ge has 4 O (3 at 1.73 and 1 at 1.80 Å) [GeO₄, with angles of 101 and 117°]. O1 has 2 Ge at 1.80 Å (180° apart) and 3 Pr at 2.94 Å. O2 has 2 Ga at 1.85 Å (127° apart) and 2 Pr at 2.69 Å. O3 has 1 Ge at 1.73 Å and 2 Pr at 2.35 and 2.46 Å. S has 2 Ga at 2.26 Å (110° apart) and 2 Pr at 3.13 and 3.14 Å. The shortest Ga–Ga distance is 3.32 Å, Pr–Ge 3.45 Å, Ge–Ge 3.59 Å, Pr–Ga 3.59 Å and Pr–Pr 3.73 Å.", "Formation energy: −2.388 eV per atom, from double hcp Pr (space group P6_3/mmc), α-Ga (space group Cmce), Ge (space group Fd-3m), O₂ molecules and orthorhombic S₈ (space group Fddd).", "Holding 4f in the core leaves false steps in formation energy. Beyond La's own error against measurement, our sesquioxides in plain r²SCAN are bound too weakly by 0.4 eV for each Pr, 0.25 for Nd and 0.1 for Sm, and too strongly by up to 0.1 for Tb to Er and 0.2 for Tm. Gd's and Lu's, with 4f in the valence, are 0.15 and 0.2 too weak on that scale. The steps are smaller in alloys. The energy above competing phases mostly cancels these steps. A frozen 4f shell overstates the lanthanides' contraction. In our r²SCAN tests against measured cells, insulators' volumes were typically 2% too large with Pr or Nd and 1 to 2% too small with Dy to Tm, against 0.5% too large with Y, La or Lu. Pr's filled 4f level can really lie above the anions' bands, and narrow the gap greatly. Pr₂O₃'s measured optical gap is 3.9 eV (quoted by Boust et al., arXiv:2110.00400), while in our test HSE06 gave 5.3 with that shell frozen.", "Magnetism: no moments survive from a start with parallel spins. Pr's 4f moment is left out, since its 4f electrons are held in the core.", "Band gap (r²SCAN+rVV10): 3.71 eV. Whether it is direct is left open, since the calculated cell is nearly 2 copies of a smaller one, whose bands it folds together."]}, "run_times": {"this_calculation": ["The learned potential PET-OMat, first guess at the structure, which DFT may not use (42 atoms): 14 s on 4 vCPUs (AMD EPYC).", "Our DFT code, r²SCAN+rVV10 single point, 2 runs (42 atoms): 26 s (80 k-points) and 41 s (3×3×3 k-mesh, spin-polarised) on 16 vCPUs.", "Our DFT code, r²SCAN+rVV10 relaxation (42 atoms, 3×3×3 k-mesh, 6 steps): 21 s on 16 vCPUs (AMD EPYC).", "Our DFT code, r²SCAN+rVV10 single point with band energies, 2 runs (42 atoms, 3×3×3 k-mesh): 13 s (bands at 12 k-points) and 22 s (bands at 24 k-points) on 16 vCPUs (AMD EPYC).", "Together these used 34 vCPU-minutes."]}}